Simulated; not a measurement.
{"formula": "Ag4Au5Al", "space_group": "P4/mmm", "property": "plasma frequency and Fermi velocity", "method": {"name": "r²SCAN", "program": "The DFT code and BoltzTraP2 26.3.1", "known_error": "In our tests on 28 metals, its plasma frequencies missed the measured ones by 13% in the median and were mostly too high, most of all in the magnets Fe and FeSn, at 1.7 and 2.6 times the measured."}, "notes": ["BoltzTraP2 interpolated the bands from 816 irreducible k-points. The sums over the Fermi surface are at 300 K, without spin–orbit coupling. The plasma frequency is Drude's, unscreened. All electrons are taken to have one mean free path λ, which isn't calculated. Correlations that make electrons heavier are left out."], "values": {"plasma_frequency_eV": 7.07, "rms_fermi_velocity_1e5_m_per_s": 11.4, "resistivity_times_mean_free_path_1e-16_ohm_m2": 11.8, "lowest_plasma_frequency_eV": 6.81, "highest_plasma_frequency_eV": 7.2, "resistivity_times_mean_free_path_along_best_axis_1e-16_ohm_m2": 10.7, "resistivity_times_mean_free_path_along_worst_axis_1e-16_ohm_m2": 14.8}, "structure": {"cell": {"a": 2.967, "c": 19.447}, "sites": [["Ag", "2g", 0, 0, 0.1025], ["Ag", "2g", 0, 0, 0.3072], ["Au", "1c", 0.5, 0.5, 0], ["Au", "2h", 0.5, 0.5, 0.205], ["Au", "2h", 0.5, 0.5, 0.4141], ["Al", "1b", 0, 0, 0.5]], "relaxed_in": "r²SCAN", "starting_structure": "a calculated one from the Alexandria database"}, "ground_state": {"method": "r²SCAN", "program": "dft", "energy_above_hull_meV_per_atom": 14, "magnetic_order": "none"}, "notes_on_the_results": {"notes": ["The plasma frequency is 7.20 eV in the ab plane and 6.81 along c, with a root mean square of 7.07. On their own k-mesh, these sums have 0.25 states per eV and atom at the Fermi level.", "The resistivity times λ is 10.7 × 10⁻¹⁶ Ω m² in the ab plane and 14.8 along c, with a harmonic mean of 11.8."]}, "run_times": {"this_property": ["r²SCAN single point with band energies (10 atoms, 256 k-points, bands at 63 k-points): 21 s on 4 vCPUs (AMD EPYC).", "r²SCAN single point with band energies, 7 runs (10 atoms, 256 k-points): from 9 s (bands at 408 k-points) to 23 s (bands at 320 k-points) on 16 vCPUs (AMD EPYC), summing to 1.9 min.", "BoltzTraP2, band interpolation and Boltzmann transport, 4 runs (10 atoms, 9 bands): from 15 s (338 irreducible k-points) to 20 s (816 irreducible k-points) on 4 vCPUs (AMD EPYC), summing to 74 s.", "Together these used 36 vCPU-minutes."]}}